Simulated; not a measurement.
{"formula": "Zr2TaGe2", "space_group": "P4/mbm", "property": "orbital make-up of the electronic states", "method": {"name": "r²SCAN, with Löwdin's projections of the states", "program": "our DFT code", "known_error": "In our tests on 61 crystals, our DFT code and VASP agreed within 0.05 eV on a centre and 1 point on a share nine times in ten, but another choice of orbitals often changes a share by 10 to 60% of itself, and typically moves a centre by 0.1 eV, or by 0.3 for an early metal's d and 0.7 for a metal's p."}, "notes": ["Our DFT code projects the states on free atoms' orbitals, made orthogonal by Löwdin's method, and our own script averages over energy, so counts and shares are approximate.", "A shell's centre is the mean energy of the middle 80% of its filled states, over all its element's atoms, and its marks are the means around their 10% and 90% points. Its count includes its share of the bonds, so a formally empty shell has one too.", "Energies are from the Fermi level, and states are counted down to −17 eV. A shell may have gaps between its marks, so its centre is a mean and needn't be a level. Weight in a distant band can pull a mark far out, and the centre too.", "Densities of states are of both spins, and are converged to about 5%, except beside narrow peaks and in dips. Those at the Fermi level are averaged over about 0.1 eV, so beside a steep edge they take in its tail.", "The rest of the states lies in shells that aren't named, such as most elements' outer s, or in no orbital, as between the atoms. Most metals' empty p shells aren't projected on, so their neighbours' counts and shares take in part of that weight.", "These states are calculated without spin–orbit coupling, which would split Ta 5d."], "structure": {"cell": {"a": 6.967, "c": 3.783}, "sites": [["Zr", "4g", 0.1731, 0.6731, 0], ["Ta", "2b", 0, 0, 0.5], ["Ge", "4h", 0.3696, 0.8696, 0.5]], "relaxed_in": "r²SCAN", "starting_structure": "a calculated one from the Alexandria database"}, "values": {"filled_shells": {"Zr 4d": {"electrons_per_atom": 3.2, "centre_eV": -2.12, "lower_mark_eV": -6.2, "upper_mark_eV": -0.4}, "Ta 5d": {"electrons_per_atom": 4.0, "centre_eV": -1.62, "lower_mark_eV": -4.8, "upper_mark_eV": -0.4}, "Ge 4s": {"electrons_per_atom": 1.3, "centre_eV": -9.35, "lower_mark_eV": -10.9, "upper_mark_eV": -6.3}, "Ge 4p": {"electrons_per_atom": 3.0, "centre_eV": -3.3, "lower_mark_eV": -5.9, "upper_mark_eV": -1.5}}, "states_at_the_fermi_level_per_eV_per_atom": 0.35, "mean_states_per_eV_per_atom_in_ranges_from_the_fermi_level": {"−1.5 to 0 eV": 0.79, "−0.3 to 0 eV": 0.51, "0 to 0.3 eV": 0.32, "0 to 1.5 eV": 0.37}, "shares_at_the_fermi_level_percent": {"Zr 4d": 50, "Ta 5d": 37, "Ge 4p": 6, "Ge 4s": 1, "the rest": 7}, "states_at_the_fermi_level_per_eV_per_atom_of_its_element": {"Zr 4d": 0.44, "Ta 5d": 0.65, "Ge 4s": 0.005, "Ge 4p": 0.057}}, "ground_state": {"method": "r²SCAN", "program": "our DFT code", "energy_above_hull_meV_per_atom": 19, "magnetic_order": "none"}, "notes_on_the_results": {"notes": ["Within 1.5 eV of the Fermi level the density of states, per eV and atom and averaged over about 0.1 eV, is highest (1.28) at −1.35 eV. It stays above half of that from −1.63 to −1.07 eV, which reaches beyond those 1.5 eV. Within 1.5 eV of the Fermi level it is lowest (0.23) at +0.65 eV."]}, "run_times": {"this_property": ["Our DFT code, r²SCAN single point with density of states (10 atoms, 225 k-points, 1,700-point k-mesh for the density of states): 20 s on 16 vCPUs (AMD EPYC)."]}}